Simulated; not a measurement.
{"formula": "CdZn3Se4", "space_group": "P-4m2", "property": "vacancy", "of": {"defect": "Cd vacancy", "charge": 0}, "method": {"name": "r²SCAN+rVV10 supercell, relaxed in a fixed cell", "program": "dft", "known_error": "In 25 pure metals the vacancy's energy was 0.3 eV from the measured one on average and up to 1.1 eV off, and five vacancies other than O's in compounds with a gap were 0.2 to 1.1 eV too low; no alloy or metallic compound was checked, and of magnetic compounds only two oxides, whose O vacancies were 0.3 and 0.9 eV too high."}, "notes": ["It is in a supercell of 64 atoms that repeats every 11.5 Å.", "In the compound the chemical potential of Cd is at most its element's, and wherever it is lower, the vacancy costs less by as much.", "A hybrid might put the form with bonded anions lowest, since a functional without exact exchange favours holes that are spread out. HSE with 34.5% exact exchange and spin–orbit coupling puts the Te–Te pair of CdTe's Cd vacancy 0.52 eV under the tetrahedral form (Kavanagh et al., arXiv:2103.00984).", "This functional tends to spread holes that may really be localised, with a distortion and a deep level, and no starting structure was made to localise a single one.", "Only the neutral defect was calculated, though in a crystal with a gap a charged one may cost less.", "The remaining notes are on the crystal's structure and ground state.", "The gap in r²SCAN+rVV10 is typically 20 to 30% too narrow, by our tests."], "caution": "Some of these results are doubtful; see the notes after them.", "structure": {"cell": {"a": 4.051, "c": 11.604}, "sites": [["Cd", "1a", 0, 0, 0], ["Zn", "1d", 0, 0, 0.5], ["Zn", "2f", 0.5, 0.5, 0.2616], ["Se", "2g", 0, 0.5, 0.1432], ["Se", "2g", 0, 0.5, 0.6192]], "relaxed_in": "r²SCAN+rVV10", "starting_structure": "a calculated one from the Alexandria database"}, "values": {"formation_energy_with_its_atom_put_in_its_element_eV": 3.31, "the_same_with_no_atom_moved_eV": 3.74, "element_as": "hcp Cd (space group P6_3/mmc)", "change_of_net_moment_muB": null}, "ground_state": {"method": "r²SCAN+rVV10", "program": "dft", "energy_above_hull_meV_per_atom": 10, "magnetic_order": "none"}, "notes_on_the_results": {"notes": ["The energy with no atom moved is rough, since it adds the gain by relaxing as found on the relaxation's coarser k-points.", "Relaxing moves the nearest atoms: 4 Se by 0.25 Å inwards. The distances that shorten by 0.4 Å or more, to under 3.6 Å, are 2 Se–Se from 4.05 to 3.52 Å.", "It has a moment of 1.14 μB. This cell's electrons don't divide between the spins in whole numbers, as a lone defect's would, so its moment is unsure. The crystal's gap in r²SCAN+rVV10 is 1.54 eV, and the vacancy leaves 2.0 holes in the valence band or near it. Electrons or holes crowd the band of so small a cell, and an estimate of that, 0.05 eV, has been taken off the energy.", "The final run's finer k-points raised the vacancy's energy by 0.09 eV, which is included. A learned potential (PET-OMat) gave DFT its first guess, and found no other low minimum by pushing the atoms around this vacancy. Two further starting structures for DFT had a new bond between two of the vacancy's anions. Those gave no clearly lower form. Also relaxed: the same site from a starting structure with bonded anions, 0.41 eV higher (its largest move is Se's 0.79 Å and its shortest new contact is Se–Se at 2.47 Å); the same site from a starting structure with bonded anions, 0.56 eV higher (its largest move is Se's 0.98 Å and its shortest new contact is Se–Se at 2.43 Å)."]}, "run_times": {"this_property": ["The learned potential PET-OMat, relaxations of a supercell with a vacancy (63 atoms, 1 defect position): 49 s on 16 vCPUs (AMD EPYC).", "r²SCAN+rVV10 relaxation in a fixed cell, 5 runs (4 k-points): from 19 s (64 atoms, 4 steps) to 43 s (63 atoms, 7 steps) on 16 vCPUs (AMD EPYC), summing to 3.0 min.", "r²SCAN+rVV10 single point, 8 runs (63 atoms, spin-polarised): from 35 s (4 k-points) to 2.3 min (3×3×3 k-mesh) on 16 vCPUs (AMD EPYC), summing to 7.0 min.", "r²SCAN+rVV10 single point, 2 runs (8 atoms): 9 s (32 k-points) and 18 s (216 k-points) on 4 vCPUs (AMD EPYC).", "Together these used 2.9 vCPU-hours.", "Its runs, timed or not, include those on the perfect crystal, but not any shared ones behind its element's energy."]}}